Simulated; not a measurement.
{"conductor": "Ru (hcp)", "boundary": "Σ37 (43-70)[0001] symmetric tilt boundary", "disorientation_deg": 9.4, "series": ["The resistance of grain boundaries in Ru (hcp): symmetric tilt about [0001]", "The resistance of grain boundaries in Ru (hcp): twins by 180° about the boundary's normal", "The resistance of the Σ37 (43-70)[0001] symmetric tilt boundary in hcp conductors"], "method": "Landauer transmission at zero bias between two semi-infinite perfect crystals, from plane-wave PAW DFT in our DFT code, in r²SCAN, PBEsol and LAK (the meta-GGA of Lebeda, Aschebrock and Kümmel), all on one structure. The junction's potential comes from a slab of 287 atoms, with about 15 Å or more of each crystal, k-points that span 38 Å or more, a Gaussian smearing of 0.1 eV and no search for lower electronic states. Each crystal's potential comes from a bulk run of its own. The plane waves fade out smoothly around 450 eV in r²SCAN, 360 eV in PBEsol and 570 eV in LAK. The conductance per area, G, is averaged over the electrons' energies at 300 K, with the atoms at rest, and is summed over 280 inequivalent k-points in r²SCAN, which the program refined. With G₁ and G₂ the perfect crystals' ballistic conductances, the specific resistance is 1/G − (1/G₁ + 1/G₂)/2, a formula that takes the arriving electrons' directions to be randomised. 1 fΩ m² is 10⁻¹⁵ Ω m². In r²SCAN, PBEsol and LAK we left out the program's second self-consistent run, at 300 K and on refined k-points.", "structure_found_by": "The clean boundary is flat, ordered and at 0 K. 1,209 trials on interatomic potentials, ranked by the learned potential PET-MAD, proposed its forms. r²SCAN relaxed the best in a periodic bicrystal, whose boundaries are about 13 Å apart, and this is the lowest that ended soundly, or the simplest that ties with it. It was then set between two perfect crystals at r²SCAN's lattice, which were held at the offset of that bicrystal's grains, and r²SCAN relaxed the 25 Å between them again, in a slab with about 7 Å or more of each.", "tests": "On 15 ordered grain boundaries in 11 conductors, 25 Å of each crystal in the slab changed the resistance by at most 0.5%. Relaxing a region about 10 Å thicker around each of those boundaries changed its resistance by at most 2%. As a second code, SIESTA with TBtrans repeated 200 of our smaller ordered boundaries in PBEsol, on the same structures and by the same formula. Of those, 95 had a guest, and 183 were drawn at random. It gave no result on 2 more. Our DFT code's whole resistance differed from SIESTA's by a median 1.3%, and by at most 20%.", "lab_check": "This method missed its lab check. As a share of what measured polycrystals show for each boundary crossed, which is itself uncertain by up to twofold, the median resistance of clean coincidence boundaries was about 90% in Al, 20% in Cu and 20% in Ni. Against less certain measurements it was about 50% in Au and 80% in Mo. Aluminium's coherent twin resisted 9 times as much as in its one measurement, in each of two programs. Earlier studies by this method missed too, as real boundaries in bulk metals resisted more than the calculated ones.", "doubts": ["Some of these results are doubtful; see the notes after them."], "results": {"r²SCAN": {"specific_resistance_fOhm_m2": 0.303, "conductance_per_fOhm_m2": 1.02, "perfect_crystal's_ballistic_conductance_per_fOhm_m2": 1.48, "percent_of_channels_reflected": 30.9, "program's_estimate_of_the_k_sum's_error_in_the_conductance_percent": 0.7}, "PBEsol": {"specific_resistance_fOhm_m2": 0.305, "conductance_per_fOhm_m2": 1.014, "perfect_crystal's_ballistic_conductance_per_fOhm_m2": 1.47, "percent_of_channels_reflected": 30.9, "program's_estimate_of_the_k_sum's_error_in_the_conductance_percent": 0.6}, "LAK": {"specific_resistance_fOhm_m2": 0.302, "conductance_per_fOhm_m2": 1.021, "perfect_crystal's_ballistic_conductance_per_fOhm_m2": 1.48, "percent_of_channels_reflected": 30.8, "program's_estimate_of_the_k_sum's_error_in_the_conductance_percent": 0.6}}, "range_across_methods_as_percent_of_their_mean": 1.1, "resistivity_that_one_such_boundary_across_a_line_every_10_nm_would_add_uOhm_cm": {"r²SCAN": 3.03, "PBEsol": 3.05, "LAK": 3.02}, "copper_calculated_likewise": {"boundary": "Σ5 (210)[001] symmetric tilt boundary", "specific_resistance_fOhm_m2": {"r²SCAN": 0.142, "PBEsol": 0.14, "LAK": 0.146}, "this_boundary's_over_that": {"r²SCAN": 2.1, "PBEsol": 2.2, "LAK": 2.1}}, "the_boundary": {"about": "In r²SCAN, for the clean boundary in the periodic bicrystal. A bond joins atoms within 3.24 Å. An atom is disturbed if its neighbours lie, as a root mean square, over a tenth of the shortest bond from their places in either grain. The grains are distorted even in their middles, so the bicrystal's two boundaries interact. ", "lattice_constants_A": [2.704, 2.704, 4.262], "energy_J_m2": 1.404, "excess_volume_A3_per_A2": 0.12, "repeat's_area_A2": 70.1, "the_boundary's_plane_is": "a mirror", "disturbed_atoms_per_nm2": 20.0, "net_bonds_missing_per_nm2": 2.9, "shortest_distances_A": {"bicrystal": {"Ru–Ru": 2.48}, "bulk": {"Ru–Ru": 2.64}}}, "its_electrons": {"method": "r²SCAN", "percent_reflected_at_0.15_eV_below_the_Fermi_level_at_it_and_0.15_eV_above": [30, 31, 30], "least_and_most_Bader_charge_e": {"between_the_crystals": {"Ru": [-0.02, 0.01]}, "in_the_lower_crystal": {"Ru": 0.0}}}, "structure": {"repeat_in_the_plane_A": [[4.2623, 0.0, 0.0], [0.0, 16.4484, 0.0]], "lower_crystal": {"fills_the_heights_below_A": 0.736, "vectors_A": [[4.2623, 0.0, 0.0], [0.0, 16.4484, 0.0], [0.0, 4.6678, 0.385]], "atoms_A": [["Ru", 3.197, 7.446, 6.64], ["Ru", 5.328, 9.002, 6.768]]}, "atoms_between_A": [["Ru", 3.197, 3.217, 0.873], ["Ru", 1.066, 4.772, 0.999], ["Ru", 3.197, 7.876, 1.247], ["Ru", 1.066, 9.434, 1.366], ["Ru", 3.197, 12.563, 1.617], ["Ru", 1.066, 14.124, 1.748], ["Ru", 3.197, 0.784, 2.035], ["Ru", 1.066, 2.336, 2.171], ["Ru", 3.197, 5.427, 2.42], ["Ru", 1.066, 6.983, 2.533], ["Ru", 3.197, 10.104, 2.769], ["Ru", 1.066, 11.669, 2.889], ["Ru", 3.197, 14.802, 3.155], ["Ru", 1.066, 16.354, 3.325], ["Ru", 3.197, 2.994, 3.593], ["Ru", 1.066, 4.541, 3.717], ["Ru", 3.197, 7.646, 3.94], ["Ru", 1.066, 9.203, 4.041], ["Ru", 3.197, 12.347, 4.279], ["Ru", 1.066, 13.907, 4.41], ["Ru", 3.197, 0.573, 4.75], ["Ru", 1.066, 2.117, 4.89], ["Ru", 3.197, 5.196, 5.134], ["Ru", 1.066, 6.751, 5.227], ["Ru", 3.197, 9.869, 5.432], ["Ru", 1.066, 11.439, 5.539], ["Ru", 3.197, 14.587, 5.807], ["Ru", 1.066, 16.15, 6.055], ["Ru", 3.197, 2.771, 6.33], ["Ru", 1.066, 4.319, 6.448], ["Ru", 3.197, 7.41, 6.634], ["Ru", 1.066, 8.968, 6.709], ["Ru", 3.197, 12.132, 6.916], ["Ru", 1.066, 13.687, 7.036], ["Ru", 3.197, 0.374, 7.516], ["Ru", 1.066, 1.909, 7.658], ["Ru", 3.197, 4.974, 7.868], ["Ru", 1.066, 6.526, 7.941], ["Ru", 3.197, 9.639, 8.093], ["Ru", 1.066, 11.212, 8.174], ["Ru", 3.197, 14.369, 8.421], ["Ru", 1.066, 15.948, 8.844], ["Ru", 3.197, 2.567, 9.1], ["Ru", 1.066, 4.112, 9.205], ["Ru", 3.197, 7.196, 9.34], ["Ru", 1.066, 8.748, 9.383], ["Ru", 3.197, 11.913, 9.528], ["Ru", 1.066, 13.433, 9.604], ["Ru", 3.197, 0.21, 10.319], ["Ru", 1.066, 1.711, 10.442], ["Ru", 3.197, 4.783, 10.634], ["Ru", 1.066, 6.344, 10.669], ["Ru", 3.197, 9.459, 10.748], ["Ru", 1.066, 11.019, 10.791], ["Ru", 3.197, 14.146, 10.946], ["Ru", 1.066, 15.778, 11.682], ["Ru", 3.197, 2.361, 11.957], ["Ru", 1.066, 3.948, 12.016], ["Ru", 3.197, 7.059, 12.05], ["Ru", 1.066, 8.613, 12.063], ["Ru", 3.197, 11.722, 12.123], ["Ru", 1.066, 13.242, 12.153], ["Ru", 1.066, 1.546, 13.408], ["Ru", 3.197, 9.365, 13.408], ["Ru", 3.197, 4.699, 13.408], ["Ru", 3.197, 0.157, 13.408], ["Ru", 1.066, 10.913, 13.408], ["Ru", 1.066, 6.265, 13.408], ["Ru", 3.197, 14.199, 13.408], ["Ru", 1.066, 13.242, 14.662], ["Ru", 3.197, 11.722, 14.692], ["Ru", 1.066, 8.613, 14.752], ["Ru", 3.197, 7.059, 14.765], ["Ru", 1.066, 3.948, 14.8], ["Ru", 3.197, 2.361, 14.858], ["Ru", 1.066, 15.778, 15.133], ["Ru", 3.197, 14.146, 15.869], ["Ru", 1.066, 11.019, 16.024], ["Ru", 3.197, 9.459, 16.067], ["Ru", 1.066, 6.344, 16.146], ["Ru", 3.197, 4.783, 16.181], ["Ru", 1.066, 1.711, 16.373], ["Ru", 3.197, 0.21, 16.497], ["Ru", 1.066, 13.433, 17.212], ["Ru", 3.197, 11.913, 17.287], ["Ru", 1.066, 8.748, 17.432], ["Ru", 3.197, 7.196, 17.476], ["Ru", 1.066, 4.112, 17.61], ["Ru", 3.197, 2.567, 17.715], ["Ru", 1.066, 15.948, 17.972], ["Ru", 3.197, 14.369, 18.395], ["Ru", 1.066, 11.212, 18.642], ["Ru", 3.197, 9.639, 18.723], ["Ru", 1.066, 6.526, 18.874], ["Ru", 3.197, 4.974, 18.947], ["Ru", 1.066, 1.909, 19.158], ["Ru", 3.197, 0.374, 19.299], ["Ru", 1.066, 13.687, 19.78], ["Ru", 3.197, 12.132, 19.899], ["Ru", 1.066, 8.968, 20.106], ["Ru", 3.197, 7.41, 20.181], ["Ru", 1.066, 4.319, 20.368], ["Ru", 3.197, 2.771, 20.485], ["Ru", 1.066, 16.15, 20.76], ["Ru", 3.197, 14.587, 21.008], ["Ru", 1.066, 11.439, 21.276], ["Ru", 3.197, 9.869, 21.384], ["Ru", 1.066, 6.751, 21.589], ["Ru", 3.197, 5.196, 21.681], ["Ru", 1.066, 2.117, 21.925], ["Ru", 3.197, 0.573, 22.065], ["Ru", 1.066, 13.907, 22.406], ["Ru", 3.197, 12.347, 22.536], ["Ru", 1.066, 9.203, 22.774], ["Ru", 3.197, 7.646, 22.876], ["Ru", 1.066, 4.541, 23.098], ["Ru", 3.197, 2.994, 23.222], ["Ru", 1.066, 16.354, 23.49], ["Ru", 3.197, 14.802, 23.66], ["Ru", 1.066, 11.669, 23.927], ["Ru", 3.197, 10.104, 24.047], ["Ru", 1.066, 6.983, 24.282], ["Ru", 3.197, 5.427, 24.396], ["Ru", 1.066, 2.336, 24.645], ["Ru", 3.197, 0.784, 24.78], ["Ru", 1.066, 14.124, 25.068], ["Ru", 3.197, 12.563, 25.198], ["Ru", 1.066, 9.434, 25.45], ["Ru", 3.197, 7.876, 25.568], ["Ru", 1.066, 4.772, 25.816], ["Ru", 3.197, 3.217, 25.942]], "upper_crystal": {"fills_the_heights_above_A": 26.079, "vectors_A": [[-4.2623, 0.0, 0.0], [0.0, -16.4484, 0.0], [0.0, -4.6678, 0.385]], "atoms_A": [["Ru", 1.066, 9.002, 20.047], ["Ru", -1.066, 7.446, 20.176]]}}, "notes_on_the_results": {"doubts": ["The bicrystal in which it was searched was distorted even in its grains' middles, so thicker grains may have another form.", "An atom moved by 0.3 Å in the last relaxation, so this form differs from the bicrystal's."]}, "run_times": ["r²SCAN relaxation between two leads, in our DFT code (203 atoms): 26 s on one H100.", "r²SCAN transmission in our DFT code (287 atoms): 5,168 s on 32 vCPUs (Intel Xeon).", "PBEsol transmission in our DFT code (287 atoms): 3,166 s on 32 vCPUs (AMD EPYC).", "LAK transmission in our DFT code (287 atoms): 310 s on one H100."]}